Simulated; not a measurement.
{"formula": "NdMnO4", "space_group": "I4_1/amd", "property": "refractive index and optical absorption", "method": {"name": "r²SCAN+U by independent particles, moved to HSE06's gap, without excitons, local fields, phonons or spin–orbit coupling", "program": "our DFT code", "known_error": "We have no test on magnets or with 4f electrons held in the core, and in our tests on 54 other crystals with direct gaps over 1.2 eV, it missed the refractive index measured below the gap by 3% on average."}, "notes": ["In a magnet one shift for all transitions is crude, and those within an ion's own shell, which colour many such crystals, are missing. The 4f electrons of Nd are held in the core, so every transition from or to them is missing, and the real crystal can absorb light below these onsets.", "The onsets share the error of HSE06's gap. In our tests on 44 magnetic insulators of 3d metals, HSE06 missed the measured gap, mostly an edge of absorption, by 0.7 eV on average, and was usually too wide.", "Coordinates of k are in the reciprocal axes of the conventional cell.", "The remaining notes are on the crystal's structure and ground state.", "Nd is calculated as trivalent, with its 4f electrons held in the core, so their moment and levels are left out. Its PAW file is pslibrary's, regenerated with an added f projector that was set by agreement with VASP.", "In our tests on oxides, the gap in r²SCAN with a U missed measured ones by 0.5 eV on average, and was about as often too wide as too narrow.", "r²SCAN+U can choose the wrong magnetic order, or give one to a crystal that really has none."], "structure": {"origin_choice": 2, "cell": {"a": 7.326, "c": 6.381}, "sites": [["Nd", "4a", 0, 0.75, 0.125], ["Mn", "4b", 0, 0.25, 0.375], ["O", "16h", 0, 0.0727, 0.2057]], "relaxed_in": "r²SCAN+U (U = 1.7 eV on Mn)", "starting_structure": "a calculated one, made by putting other elements into a structure from the Materials Project or the Crystallography Open Database and relaxing it with the learned potential PET-OMat"}, "values": {"refractive_index_at_long_wavelengths": 2.06, "electronic_permittivity": 4.26, "refractive_index_at_589_nm": 2.14, "refractive_index_at_589_nm_by_polarisation": {"across c": 2.07, "along c": 2.27}, "birefringence_at_long_wavelengths": 0.178, "birefringence_at_589_nm": 0.202, "abbe_number": 18, "onset_of_direct_absorption_at_1_per_μm_eV": 3.34, "onset_above_band_gap_eV": 0.14, "onset_of_direct_absorption_at_10_per_μm_eV": 3.37, "direct_absorption_at_589_nm_per_μm": 0, "efficiency_of_an_ideal_solar_cell_0.5_μm_thick_by_direct_absorption_percent": 1.9}, "ground_state": {"method": "r²SCAN+U", "program": "our DFT code", "energy_above_hull_meV_per_atom": 59, "magnetic_order_without_4f_moments": "antiferromagnetic"}, "notes_on_the_results": {"notes": ["Every transition is moved up by 1.40 eV, which makes the least direct gap 3.34 eV, as in HSE06. The band gap in HSE06 is 3.20 eV, and without phonons nothing is absorbed between the two.", "The transition across r²SCAN+U's least direct gap, at a point near k = (0.04, 0, 0.72), is forbidden or nearly so: its Kane energy 2|p|²/m is under 0.01 eV. No transition at that point up to 3.0 eV higher has a mean Kane energy of 1 eV. But absorption is strong just above that gap, so the transition across the least direct gap doesn't describe the edge.", "The polarisations' onsets lie close together: their spread, from where one reaches 1 per μm to where all do, is 0.02 eV.", "Up to 10 eV, the mean ε₂, smoothed by 0.1 eV, has 5 peaks, of which the lowest in energy and the most prominent are 1.1 at 3.5 eV, 6.0 at 7.1 eV, 4.7 at 8.0 eV and 4.0 at 8.8 eV.", "Sunlight (AM1.5G) offers 1.1 mA/cm² above the band gap of 3.20 eV, of which a film 500 nm thick on a mirror, with no reflection at its front, absorbs 0.7 by direct transitions. With only the radiative loss of a perfect absorber with that gap, a film's efficiency would be 1.9%."]}, "run_times": {"this_property": ["Our DFT code, HSE06 single point with band energies (12 atoms, 45 k-points, bands at 7 k-points, spin-polarised): 9.9 min on 16 vCPUs (AMD EPYC).", "Our DFT code, r²SCAN+U single point with independent-particle optics (12 atoms, 6×6×6 k-mesh, 107 bands, k·p interpolation between the k-points, spin-polarised): 2.8 min on 4 vCPUs (Intel Xeon).", "Our DFT code, r²SCAN+U single point with independent-particle optics (12 atoms, 6×6×6 k-mesh, 1 k-point for the optics, 38 empty bands, spin-polarised): 1.8 min on 4 vCPUs (Intel Xeon).", "Together these used 3.0 vCPU-hours."]}}